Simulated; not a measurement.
{"formula": "La2YScTe4", "space_group": "P2/m", "property": "Bader charges", "method": {"name": "r²SCAN+rVV10, with Bader's analysis of the density", "program": "our DFT code", "known_error": "In our tests on over 100 crystals, our DFT code's and VASP's mean charges of an element differed by 0.01 e in the median, and by about 0.3 e at most, in perchlorates, where our DFT code's match a calculation with all the electrons."}, "notes": ["A Bader charge is not an oxidation state: in a salt it's usually smaller, and in an alloy it also counts how the atoms share the space.", "Our own script averages the atoms' charges, and gives any maximum of the density on a bond between two like atoms of a non-metal or metalloid to those atoms.", "Electrons between the atoms, as in an electride, count as an atom's unless the density has a maximum there.", "The values leave out spin–orbit coupling."], "values": {"mean_charges_e": {"La": 1.43, "Y": 1.67, "Sc": 1.54, "Te": -1.52}, "mean_basin_volumes_Å3": {"La": 24.9, "Y": 16.9, "Sc": 13.1, "Te": 40.6}}, "structure": {"cell": {"a": 7.559, "b": 4.373, "c": 7.748, "beta": 109}, "sites": [["La", "1a", 0, 0, 0], ["La", "1e", 0.5, 0.5, 0], ["Y", "1f", 0, 0.5, 0.5], ["Sc", "1g", 0.5, 0, 0.5], ["Te", "2m", 0.2497, 0, 0.7279], ["Te", "2n", 0.2657, 0.5, 0.2765]], "relaxed_in": "r²SCAN+rVV10", "starting_structure": "a calculated one from the Alexandria database"}, "ground_state": {"method": "r²SCAN+rVV10", "program": "our DFT code", "energy_above_hull_meV_per_atom": 37, "magnetic_order": "none"}, "run_times": {"this_property": ["Our DFT code, r²SCAN+rVV10 single point with Bader charges (8 atoms, 384 k-points): 18 s on 16 vCPUs (AMD EPYC)."]}}